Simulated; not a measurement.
{"formula": "SrAlRuO6", "space_group": "P312", "property": "relaxed structure and formation energy", "method": {"name": "r²SCAN", "program": "dft", "known_error": "On oxides and halides in our tests, it missed measured formation enthalpies by 0.07 eV per atom and volumes by 1% on average. Its competing phases and elements may have used any of our builds. Put on one zero, their energies agreed within 0.13 meV per atom in nine of ten, but about one magnetic run in fifty ended in another state."}, "notes": ["A learned potential took the relaxation's first steps, and DFT finished it. No distortion of lower symmetry was looked for, except any that an order of spins or orbitals brings, so the crystal may be unstable against one.", "The hull is built from a list of measured and predicted phases of these elements, in the same method. Most of those were relaxed by a learned potential and then loosely by DFT, which in a few left the potential's cell as it was.", "In our tests the cohesive energies of 22 transition metals missed by 0.4 eV per atom on average, and a compound carries its elements' errors in proportion.", "The formation energy is relative to fcc Sr (ferromagnetic in r²SCAN, unlike the real metal; the moments lower that metal by about 8 meV per Sr atom), fcc Al, hcp Ru and O₂ molecules.", "Our list of phases has no other structure of this formula, so none was compared.", "Its gap is called direct or indirect in the zone of the magnetic cell, which is twice as large as the crystal's primitive cell and folds its bands.", "The calculation leaves out spin–orbit coupling, which is strong on Ru, and can change or remove the moments, and with them the order and any gap.", "r²SCAN can choose the wrong magnetic order, or give one to a crystal that really has none."], "caution": "Some of these results are doubtful; see the notes after them.", "structure": {"cell": {"a": 5.021, "c": 5.351}, "sites": [["Sr", "1a", 0, 0, 0], ["Al", "1d", "1/3", "2/3", 0.5], ["Ru", "1f", "2/3", "1/3", 0.5], ["O", "6l", -0.001, 0.3904, 0.6988]], "relaxed_in": "r²SCAN", "before_relaxation": {"source": "a calculated one from the Alexandria database", "space_group": "P312", "cell": {"a": 5.085, "c": 5.418}, "sites": [["Sr", "1a", 0, 0, 0], ["Al", "1d", "1/3", "2/3", 0.5], ["Ru", "1f", "2/3", "1/3", 0.5], ["O", "6l", 0.0004, 0.3845, 0.6969]]}}, "values": {"formation_energy_eV_per_atom": -2.026, "energy_above_hull_meV_per_atom": 114, "cohesive_energy_eV_per_atom": 5.22, "band_gap_eV": 0.2, "gap_is_direct": true, "least_direct_gap_eV": 0.2, "density_g_per_cm3": 4.43, "volume_Å3_per_atom": 12.98, "magnetic_order": "antiferromagnetic", "kind_of_order_is_decided_in_this_method": true, "net_moment_μB_per_formula_unit": 0.0, "dimensions_of_bonding": 3, "is_polar": false, "nearest_neighbours_Å": {"Al–O": 1.88, "Ru–O": 1.88, "Sr–O": 2.54}, "neighbours": {"Sr": "6 O at 2.54 Å [SrO₆ octahedron, angles 84 to 96°]", "Al": "6 O at 1.88 Å [AlO₆ octahedron, angles 79 to 101°]", "Ru": "6 O at 1.88 Å [RuO₆ octahedron, angles 79 to 101°]", "O": "1 Ru at 1.88 Å, 1 Al at 1.88 Å (Ru–O–Al 101°) and 1 Sr at 2.54 Å"}, "shortest_distances_of_other_pairs_Å": {"Al–Ru": 2.9, "Sr–Al": 3.95, "Sr–Ru": 3.95}, "lowest_mixture_of_other_formulas": [{"formula": "SrRu2O6", "space_group": "P-31m", "share_of_atoms": 0.353, "formation_energy_eV_per_atom": -1.666, "structure_is_from": "the Materials Project"}, {"formula": "Sr2AlRuO6", "space_group": "Fm-3m", "share_of_atoms": 0.327, "formation_energy_eV_per_atom": -2.615, "structure_is_from": "Alexandria"}, {"formula": "SrAl12O19", "space_group": "P6_3/mmc", "share_of_atoms": 0.209, "formation_energy_eV_per_atom": -3.321, "structure_is_from": "the Materials Project"}, {"formula": "O2", "space_group": "C2/m", "share_of_atoms": 0.111, "formation_energy_eV_per_atom": -0.028, "structure_is_from": "the Materials Project"}], "energy_above_that_mixture_meV_per_atom": 114}, "notes_on_the_results": {"notes": ["Through its 6 O, Sr shares corners with 6 Al and 6 Ru. Through its 6 O, Al shares edges with 3 Ru, and corners with 6 Sr. Through its 6 O, Ru shares edges with 3 Al, and corners with 6 Sr.", "Without a U, the gap in r²SCAN of a compound with moments on an open d shell can be several times too narrow."]}, "run_times": {"relaxation_and_ground_state": ["The learned potential PET-MAD, first guess at the structure, which DFT may not use (9 atoms): 16 s on 4 vCPUs (AMD EPYC).", "r²SCAN single point, 7 runs: from 7 s (9 atoms, 294 k-points, light settings) to 22 s (9 atoms, 384 k-points, spin-polarised, light settings) on 4 vCPUs (AMD EPYC), summing to 89 s.", "r²SCAN single point, 6 runs (spin-polarised): from 11 s (18 atoms, 144 k-points, light settings) to 32 s (36 atoms, 96 k-points, light settings) on 16 vCPUs (AMD EPYC), summing to 99 s.", "r²SCAN relaxation (9 atoms, 448 k-points, spin-polarised, 7 steps): 13 s on 16 vCPUs (AMD EPYC).", "r²SCAN single point with band energies, 3 runs (18 atoms, 500 k-points, spin-polarised): from 23 s (bands at 25 k-points) to 34 s (bands at 87 k-points) on 16 vCPUs (AMD EPYC), summing to 86 s.", "Together these used 60 vCPU-minutes."]}}